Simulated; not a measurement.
{"series": "infrared bands: on α-cristobalite SiO₂(101) with 4.9 single silanols per nm²: first HfCl₄ binds at O–H and loses Cl as HCl; then H₂O replaces the grafted group's Cl with OH, releasing HCl (three times); and in this step M(NMe₂)₄ binds at the grafted group's O–H and loses NMe₂ as HNMe₂", "what_changes": "the central atom M", "about": "These values are gathered from the members' own records, and the series may have further members that aren't given here. A pair of members is compared in the methods that have both. The methods disagree on it if two put it in opposite orders, each by more than any stated margin, and it's otherwise too close to tell if one is within that margin. Signs are counted likewise. A percentage is null where the mean size is within the margin. Agreement between methods doesn't show that they're right.", "quantities": [{"quantity": "the harmonic wavenumber of the mean O–H stretch of OH on M, after the step, in cm⁻¹", "methods_and_checks": ["Plane-wave PAW DFT on slabs in VASP 6.6.1, with each method's force constants at its own minimum, for the atoms around the named group alone. In the quantity's name, M stands for an added group's central atom, A for one of the face's own atoms other than C, N, O or a chalcogen, and Hal for a halogen. A mean is over r²SCAN+rVV10's modes of that motion, by our code's assignment, whatever their phase or intensity, so neither it nor a highest mode need be where a member's band peaks. The other methods' modes are matched to those. Anharmonicity, which these values lack, lowers a stretch of H by about 4%, or more if it's hydrogen-bonded. Against 27 measured bands of groups on oxides and nitrides, mostly as powders or films, r²SCAN+rVV10's wavenumbers (with anharmonicity for stretches of H, and otherwise harmonic) are a median 1.5% off, or 27 cm⁻¹, with 11 too high. 25 are within 6%, and the worst is 9% off. Of 24 differences of 20 cm⁻¹ or more between like bands, 19 have the right sign, and their median error is 60%. 2 more measured bands couldn't be matched with a calculated one. 1 hadn't finished, and couldn't turn the verdict. That missed our marks, which were a median of 2.5%, nine in ten within 6%, four signs in five, and differences to 50%."], "members": [{"member": "Hf", "note": "Here it's the mean O–H stretch of OH on Hf. Its own record lists a doubt.", "r²SCAN+rVV10": 3863.0, "rev-vdW-DF2": 3737.0}, {"member": "Zr", "note": "Here it's the mean O–H stretch of OH on Hf. Its own record lists a doubt.", "r²SCAN+rVV10": 3864.0}]}, {"quantity": "the harmonic wavenumber of the mean O–H stretch of OH on two M, after the step, in cm⁻¹", "methods_and_checks": ["Plane-wave PAW DFT on slabs in VASP 6.6.1, with each method's force constants at its own minimum, for the atoms around the named group alone. In the quantity's name, M stands for an added group's central atom, A for one of the face's own atoms other than C, N, O or a chalcogen, and Hal for a halogen. A mean is over r²SCAN+rVV10's modes of that motion, by our code's assignment, whatever their phase or intensity, so neither it nor a highest mode need be where a member's band peaks. The other methods' modes are matched to those. Anharmonicity, which these values lack, lowers a stretch of H by about 4%, or more if it's hydrogen-bonded. Against 27 measured bands of groups on oxides and nitrides, mostly as powders or films, r²SCAN+rVV10's wavenumbers (with anharmonicity for stretches of H, and otherwise harmonic) are a median 1.5% off, or 27 cm⁻¹, with 11 too high. 25 are within 6%, and the worst is 9% off. Of 24 differences of 20 cm⁻¹ or more between like bands, 19 have the right sign, and their median error is 60%. 2 more measured bands couldn't be matched with a calculated one. 1 hadn't finished, and couldn't turn the verdict. That missed our marks, which were a median of 2.5%, nine in ten within 6%, four signs in five, and differences to 50%."], "members": [{"member": "Hf", "note": "Here it's the mean O–H stretch of OH on two Hf. Its own record lists a doubt.", "r²SCAN+rVV10": 3832.0, "rev-vdW-DF2": 3703.0}, {"member": "Zr", "note": "Here it's the mean O–H stretch of OH on Hf and Zr. Its own record lists a doubt.", "r²SCAN+rVV10": 3835.0}]}, {"quantity": "the harmonic wavenumber of the mean C–H stretch of CH₃ on N, after the step, in cm⁻¹", "methods_and_checks": ["Plane-wave PAW DFT on slabs in VASP 6.6.1, with each method's force constants at its own minimum, for the atoms around the named group alone. In the quantity's name, M stands for an added group's central atom, A for one of the face's own atoms other than C, N, O or a chalcogen, and Hal for a halogen. A mean is over r²SCAN+rVV10's modes of that motion, by our code's assignment, whatever their phase or intensity, so neither it nor a highest mode need be where a member's band peaks. The other methods' modes are matched to those. Anharmonicity, which these values lack, lowers a stretch of H by about 4%, or more if it's hydrogen-bonded. Against 27 measured bands of groups on oxides and nitrides, mostly as powders or films, r²SCAN+rVV10's wavenumbers (with anharmonicity for stretches of H, and otherwise harmonic) are a median 1.5% off, or 27 cm⁻¹, with 11 too high. 25 are within 6%, and the worst is 9% off. Of 24 differences of 20 cm⁻¹ or more between like bands, 19 have the right sign, and their median error is 60%. 2 more measured bands couldn't be matched with a calculated one. 1 hadn't finished, and couldn't turn the verdict. That missed our marks, which were a median of 2.5%, nine in ten within 6%, four signs in five, and differences to 50%."], "members": [{"member": "Hf", "note": "Its own record lists a doubt.", "r²SCAN+rVV10": 2994.0, "rev-vdW-DF2": 2915.0}, {"member": "Zr", "note": "Its own record lists a doubt.", "r²SCAN+rVV10": 2993.0}]}, {"quantity": "the harmonic wavenumber of the mean umbrella of CH₃ on N, after the step, in cm⁻¹", "methods_and_checks": ["Plane-wave PAW DFT on slabs in VASP 6.6.1, with each method's force constants at its own minimum, for the atoms around the named group alone. In the quantity's name, M stands for an added group's central atom, A for one of the face's own atoms other than C, N, O or a chalcogen, and Hal for a halogen. A mean is over r²SCAN+rVV10's modes of that motion, by our code's assignment, whatever their phase or intensity, so neither it nor a highest mode need be where a member's band peaks. The other methods' modes are matched to those. Anharmonicity, which these values lack, lowers a stretch of H by about 4%, or more if it's hydrogen-bonded. Against 27 measured bands of groups on oxides and nitrides, mostly as powders or films, r²SCAN+rVV10's wavenumbers (with anharmonicity for stretches of H, and otherwise harmonic) are a median 1.5% off, or 27 cm⁻¹, with 11 too high. 25 are within 6%, and the worst is 9% off. Of 24 differences of 20 cm⁻¹ or more between like bands, 19 have the right sign, and their median error is 60%. 2 more measured bands couldn't be matched with a calculated one. 1 hadn't finished, and couldn't turn the verdict. That missed our marks, which were a median of 2.5%, nine in ten within 6%, four signs in five, and differences to 50%."], "members": [{"member": "Hf", "note": "Its own record lists a doubt.", "r²SCAN+rVV10": 1436.0, "rev-vdW-DF2": 1396.0}, {"member": "Zr", "note": "Its own record lists a doubt.", "r²SCAN+rVV10": 1435.0}]}, {"quantity": "the harmonic wavenumber of the highest heavy-atom stretch of CH₃ on N, after the step, in cm⁻¹", "methods_and_checks": ["Plane-wave PAW DFT on slabs in VASP 6.6.1, with each method's force constants at its own minimum, for the atoms around the named group alone. In the quantity's name, M stands for an added group's central atom, A for one of the face's own atoms other than C, N, O or a chalcogen, and Hal for a halogen. A mean is over r²SCAN+rVV10's modes of that motion, by our code's assignment, whatever their phase or intensity, so neither it nor a highest mode need be where a member's band peaks. The other methods' modes are matched to those. Anharmonicity, which these values lack, lowers a stretch of H by about 4%, or more if it's hydrogen-bonded. Against 27 measured bands of groups on oxides and nitrides, mostly as powders or films, r²SCAN+rVV10's wavenumbers (with anharmonicity for stretches of H, and otherwise harmonic) are a median 1.5% off, or 27 cm⁻¹, with 11 too high. 25 are within 6%, and the worst is 9% off. Of 24 differences of 20 cm⁻¹ or more between like bands, 19 have the right sign, and their median error is 60%. 2 more measured bands couldn't be matched with a calculated one. 1 hadn't finished, and couldn't turn the verdict. That missed our marks, which were a median of 2.5%, nine in ten within 6%, four signs in five, and differences to 50%."], "members": [{"member": "Hf", "note": "Its own record lists a doubt.", "r²SCAN+rVV10": 1177.0, "rev-vdW-DF2": 1148.0}, {"member": "Zr", "note": "Its own record lists a doubt.", "r²SCAN+rVV10": 1180.0}]}, {"quantity": "the harmonic wavenumber of the highest heavy-atom stretch of OH on M, after the step, in cm⁻¹", "methods_and_checks": ["Plane-wave PAW DFT on slabs in VASP 6.6.1, with each method's force constants at its own minimum, for the atoms around the named group alone. In the quantity's name, M stands for an added group's central atom, A for one of the face's own atoms other than C, N, O or a chalcogen, and Hal for a halogen. A mean is over r²SCAN+rVV10's modes of that motion, by our code's assignment, whatever their phase or intensity, so neither it nor a highest mode need be where a member's band peaks. The other methods' modes are matched to those. Anharmonicity, which these values lack, lowers a stretch of H by about 4%, or more if it's hydrogen-bonded. Against 27 measured bands of groups on oxides and nitrides, mostly as powders or films, r²SCAN+rVV10's wavenumbers (with anharmonicity for stretches of H, and otherwise harmonic) are a median 1.5% off, or 27 cm⁻¹, with 11 too high. 25 are within 6%, and the worst is 9% off. Of 24 differences of 20 cm⁻¹ or more between like bands, 19 have the right sign, and their median error is 60%. 2 more measured bands couldn't be matched with a calculated one. 1 hadn't finished, and couldn't turn the verdict. That missed our marks, which were a median of 2.5%, nine in ten within 6%, four signs in five, and differences to 50%."], "members": [{"member": "Hf", "note": "Here it's the highest heavy-atom stretch of OH on Hf. Its own record lists a doubt.", "r²SCAN+rVV10": 621.0, "rev-vdW-DF2": 608.0}, {"member": "Zr", "note": "Here it's the highest heavy-atom stretch of OH on Hf. Its own record lists a doubt.", "r²SCAN+rVV10": 616.0}]}]}